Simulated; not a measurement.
{"formula": "FeP2O7", "space_group": "P2_1", "property": "refractive index and optical absorption", "method": {"name": "r²SCAN+U by independent particles, moved to HSE06's gap, without excitons, local fields, phonons or spin–orbit coupling", "program": "dft", "known_error": "We have no test on magnets, and in our tests on 54 other crystals with direct gaps over 1.2 eV, it missed the refractive index measured below the gap by 3% on average."}, "notes": ["Those differ slightly, which adds to the error of any difference between the runs, and can by itself fail a check.", "HSE06 can hold up moments and open a false gap in a compound that is really a metal, as many with one d electron or a mixed valence are.", "The onsets share the error of HSE06's gap. In our tests on 44 magnetic insulators of 3d metals, HSE06 missed the measured gap, mostly an edge of absorption, by 0.7 eV on average, and was usually too wide.", "Coordinates of k are in the reciprocal axes of the conventional cell.", "The remaining notes are on the crystal's structure and ground state.", "In our tests on oxides, the gap in r²SCAN with a U missed measured ones by 0.5 eV on average, and was about as often too wide as too narrow.", "r²SCAN+U can choose the wrong magnetic order, or give one to a crystal that really has none."], "caution": "Some of these results are doubtful; see the notes after them.", "values": {"refractive_index_at_long_wavelengths": 2.75, "electronic_permittivity": 7.58, "refractive_index_at_589_nm": 1.41, "refractive_index_at_589_nm_by_polarisation": {"along b": 0.86, "at 38° from c": 1.1, "at 23° from a": 2.02}, "birefringence_at_long_wavelengths": 0.958, "birefringence_at_589_nm": 1.162, "abbe_number": null, "onset_of_direct_absorption_at_1_per_μm_eV": 0.83, "onset_above_band_gap_eV": 0.25, "onset_of_direct_absorption_at_10_per_μm_eV": 0.92, "direct_absorption_at_589_nm_per_μm": 5.5, "efficiency_of_an_ideal_solar_cell_0.5_μm_thick_by_direct_absorption_percent": 14.9}, "structure": {"cell": {"a": 4.979, "b": 8.231, "c": 6.852, "beta": 104.73}, "sites": [["Fe", "2a", 0.2161, 0, 0.2325], ["P", "2a", 0.2598, 0.7398, 0.6143], ["P", "2a", 0.3719, 0.3139, -0.0002], ["O", "2a", 0.0234, 0.6719, 0.6931], ["O", "2a", 0.1321, 0.4335, 0.966], ["O", "2a", 0.1464, 0.8441, 0.4321], ["O", "2a", 0.2809, 0.14, 0.0094], ["O", "2a", 0.4346, 0.8601, 0.7828], ["O", "2a", 0.4506, 0.6033, 0.583], ["O", "2a", 0.464, 0.8362, 0.1566]], "relaxed_in": "r²SCAN+U (U = 2.5 eV on Fe)", "starting_structure": "a calculated one from the Alexandria database"}, "ground_state": {"method": "r²SCAN+U", "program": "dft", "energy_above_hull_meV_per_atom": 96, "magnetic_order": "antiferromagnetic"}, "notes_on_the_results": {"notes": ["Every transition is moved up by 0.48 eV, which makes the least direct gap 0.82 eV, as in HSE06. The band gap in HSE06 is 0.58 eV, and without phonons nothing is absorbed between the two.", "The transition across r²SCAN+U's least direct gap, at the zone-boundary point k = (0.5, 0, −0.5), is weak: its Kane energy 2|p|²/m is 0.06 eV, as a mean over polarisations. No transition at that point up to 3.0 eV higher has a mean Kane energy of 1 eV. But absorption is strong just above that gap, so the transition across the least direct gap doesn't describe the edge.", "The polarisations' onsets lie close together: their spread, from where one reaches 1 per μm to where all do, is 0.06 eV.", "Up to 8 eV, the mean ε₂, smoothed, has 5 peaks, of which the lowest in energy and the most prominent are 17 at 1.0 eV, 1.9 at 2.3 eV, 1.4 at 4.0 eV and 1.5 at 5.6 eV.", "Light of 589 nm lies above the direct gap, so the index there is the real part of a complex one, which we haven't tested and which can change fast with the wavelength. The mean index doesn't rise from 656 nm to 486, where it is 1.46 and 1.23, so it has no Abbe number.", "Sunlight (AM1.5G) offers 63.4 mA/cm² above the band gap of 0.58 eV, of which a film 500 nm thick on a mirror, with no reflection at its front, absorbs 52.8 by direct transitions. With only the radiative loss of a perfect absorber with that gap, a film's efficiency would be 14.9%. That is as uncertain as the absorption near the edge.", "The shift exceeds the gap that it corrects, so the strength of the absorption near the edge is uncertain. Where that absorption is strong, the index is uncertain too, even at long wavelengths. In a magnet one shift for all transitions is crude, and those within an ion's own shell, which colour many such crystals, are missing."]}, "run_times": {"this_property": ["HSE06 single point with band energies, 2 runs (20 atoms, 36 k-points, spin-polarised): 86 s (bands at 6 k-points) and 1.9 min (bands at 7 k-points) on 16 vCPUs (AMD EPYC).", "PBEsol+U single point, 2 runs (20 atoms, 12 k-points, spin-polarised): 12 to 13 s each on 4 vCPUs (AMD EPYC).", "PBEsol+U search for the lowest filling of the orbitals (20 atoms, 12 k-points, spin-polarised, light settings): 21 s on 4 vCPUs (AMD EPYC).", "HSE06 single point with band energies (20 atoms, 36 k-points, bands at 6 k-points, spin-polarised): 6.7 min on 16 vCPUs (AMD EPYC).", "r²SCAN+U single point with independent-particle optics, 2 runs (20 atoms, 144 k-points, spin-polarised): 91 s (1 k-point for the optics, 34 empty bands) and 23 min (69 empty bands) on 16 vCPUs (AMD EPYC).", "Together these used 9.2 vCPU-hours."]}}